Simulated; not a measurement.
{"formula": "CaC2S2O6F6", "space_group": "R-3", "property": "spin–orbit splittings at the band edges", "method": {"name": "r²SCAN with spin–orbit coupling", "program": "dft", "known_error": "In our tests on 11 semiconductors with no atom heavier than tellurium, r²SCAN's split-off energies were typically 5% under the measured ones (in Carrier and Wei, arXiv:cond-mat/0403409), while its gaps are usually too narrow, and its spin splittings have had only one test against measurement (Sakano et al., arXiv:1205.3005)."}, "notes": ["The bands, and so the gap, were made self-consistent with spin–orbit coupling, with no atom moved.", "The crystal has an inversion, which with time reversal keeps every level twofold, so no band's spins are split.", "Coordinates of k are in the reciprocal axes of the conventional cell.", "The remaining notes are on the crystal's structure and ground state.", "The gap in r²SCAN+rVV10 is typically 20 to 30% too narrow, by our tests."], "values": {"r²SCAN_gap_without_the_coupling_eV": 7.41, "r²SCAN_gap_with_the_coupling_eV": 7.41, "valence_top_at": "zone-boundary point k = (0.5, 0, 0.5)", "conduction_bottom_at": "Γ", "valence_spin_splitting_meV": 0, "valence_spin_splitting_coefficient_α_eV_Å": 0, "conduction_spin_splitting_meV": 0, "conduction_spin_splitting_coefficient_α_eV_Å": 0}, "structure": {"cell": {"a": 5.236, "c": 31.18}, "sites": [["Ca", "3a", 0, 0, 0], ["C", "6c", 0, 0, 0.2182], ["S", "6c", 0, 0, 0.2773], ["O", "18f", 0.0536, 0.4098, 0.3778], ["F", "18f", 0.0325, 0.254, 0.204]], "relaxed_in": "r²SCAN+rVV10", "starting_structure": "a calculated one from the Materials Cloud three-dimensional crystals database, as copied in the data set Massive Atomic Diversity"}, "ground_state": {"method": "r²SCAN+rVV10", "program": "dft", "energy_above_hull_meV_per_atom": 152, "magnetic_order": "none"}, "notes_on_the_results": {"notes": ["Without the coupling, neither edge is a threefold level that lies clear of the other bands, so no split-off energy is given."]}, "run_times": {"this_property": ["r²SCAN single point (17 atoms, 49 k-points): 5 s on 4 vCPUs (AMD EPYC).", "r²SCAN single point (17 atoms, 196 k-points): 8 s on 16 vCPUs (AMD EPYC).", "r²SCAN single point with band energies (17 atoms, 49 k-points, bands at 47 k-points): 8 s on 16 vCPUs (AMD EPYC).", "r²SCAN single point with band energies (17 atoms, 49 k-points, bands at 10 k-points): 5 s on 4 vCPUs (AMD EPYC).", "r²SCAN+SOC single point with band energies (17 atoms, 49 k-points, with a search for the band edges over many further k-points): 12 s on 16 vCPUs (AMD EPYC).", "Together these used 8.1 vCPU-minutes."]}}